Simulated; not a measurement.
{"formula": "Cs3Cr2I9", "space_group": "P6_3/mmc", "property": "orbital make-up of the electronic states", "method": {"name": "r²SCAN+U+rVV10 (U = 1 eV on Cr), with Löwdin's projections of the states", "program": "our DFT code", "known_error": "In our tests on eleven compounds of Cr to Ni, VASP's U, which acts on other orbitals than our DFT code's, gave the d states 1 to 9 points more of the valence edge, in one made the lowest empty state another band's, and moved the d states' centre up by up to 0.4 eV and the anion's p down by up to 0.6 in the five where those were compared, while another choice of orbitals often changes a share by 10 to 60% of itself."}, "notes": ["Our DFT code projects the states on free atoms' orbitals, made orthogonal by Löwdin's method, and our own script averages over energy, so counts and shares are approximate.", "A shell's centre is the mean energy of the middle 80% of its filled states, over all its element's atoms, and its marks are the means around their 10% and 90% points. Its count includes its share of the bonds, so a formally empty shell has one too.", "Energies are from the valence-band top, and states are counted down to −17 eV. A shell may have gaps between its marks, so its centre is a mean and needn't be a level. Weight in a distant band can pull a mark far out, and the centre too.", "The U lowers the filled states of the shell that it acts on and raises the empty ones, so these figures depend on its size.", "The shares of the highest filled and the lowest empty state are means over any states that are degenerate with them. Those within 0.3 eV can differ, since a flatter band nearby can outweigh that state.", "The rest of the states lies in shells that aren't named, such as most elements' outer s, or in no orbital, as between the atoms. Most metals' empty p shells aren't projected on, so their neighbours' counts and shares take in part of that weight.", "The empty d shell of Cs isn't projected on, so the other atoms' shares take in part of that weight.", "These states are calculated without spin–orbit coupling, which would split Cs 5p and I 5p.", "The remaining notes are on the crystal's structure and ground state.", "In our tests on five chlorides and bromides, the gap in r²SCAN with a U was up to 1.5 eV too narrow.", "With spin–orbit coupling a gap in r²SCAN+U+rVV10 is usually too narrow, so it needn't be nearer the real one than the gap without.", "r²SCAN+U+rVV10 can choose the wrong magnetic order, or give one to a crystal that really has none."], "caution": "The crystal's structure or ground state is in some doubt; see the notes after the results.", "structure": {"cell": {"a": 8.03, "c": 20.145}, "sites": [["Cs", "2b", 0, 0, 0.25], ["Cs", "4f", "1/3", "2/3", 0.0734], ["Cr", "4f", "1/3", "2/3", 0.6615], ["I", "6h", 0.5089, 0.0178, 0.25], ["I", "12k", 0.1713, 0.3426, 0.5882]], "relaxed_in": "r²SCAN+U+rVV10 (U = 1 eV on Cr)", "starting_structure": "a measured one from the Crystallography Open Database"}, "values": {"filled_shells": {"Cs 5p": {"electrons_per_atom": 6.0, "centre_eV": -7.55, "lower_mark_eV": -7.6, "upper_mark_eV": -7.5}, "Cr 3d": {"electrons_per_atom": 4.7, "centre_eV": -2.39, "lower_mark_eV": -3.7, "upper_mark_eV": -1.1}, "I 5p": {"electrons_per_atom": 5.4, "centre_eV": -1.67, "lower_mark_eV": -3.3, "upper_mark_eV": -0.4}}, "shares_within_0.3_eV_of_the_valence_band_top_percent": {"I 5p": 98, "Cr 3d": 1, "the rest": 1}, "shares_within_0.3_eV_of_the_conduction_band_bottom_percent": {"I 5p": 48, "Cr 3d": 47, "the rest": 5}, "shares_of_the_highest_filled_state_percent": {"I 5p": 100}, "shares_of_the_lowest_empty_state_percent": {"Cr 3d": 51, "I 5p": 44, "the rest": 6}}, "ground_state": {"method": "r²SCAN+U+rVV10", "program": "our DFT code", "energy_above_hull_meV_per_atom": 0, "magnetic_order": "antiferromagnetic"}, "notes_on_the_results": {"notes": ["The highest energy at which Cs 5p holds most of the states is −7.42 eV, and the next band begins 2.85 eV above that.", "The remaining notes are on the crystal's structure and ground state.", "The ground state's band edges weren't searched for again with spin–orbit coupling, so its gap with that may be too wide."]}, "run_times": {"this_property": ["Our DFT code, r²SCAN+U+rVV10 single point with density of states (56 atoms, 3×3×3 k-mesh, 84-point k-mesh for the density of states, spin-polarised): 8.5 min on 32 vCPUs (Intel Xeon)."]}}